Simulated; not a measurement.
{"formula": "Fe7Co2", "space_group": "P-3m1", "property": "magnetic ground state among collinear orders", "method": {"name": "r²SCAN", "program": "dft", "known_error": "On metals of V to Ni other than oxides and halides in our tests, it told rightly whether a magnet has a net moment or is an antiferromagnet in 82 of 96, made strong magnets' net moments 14% too large on average, and gave moments to 13 of 22 that have no magnetic order. Its competing phases and elements may have used one too. Put on one zero, their energies agreed within 0.13 meV per atom in nine of ten, but about one magnetic run in fifty ended in another state."}, "notes": ["The moments are spins alone, and a site's is that within a sphere whose radius is about 0.4 of its atom's shortest bond.", "A label such as Fe1 counts that element's sites, in the structure's order.", "Moments that are too large can reverse the polarisation's sign, as they do in iron.", "r²SCAN puts the magnetic metals Cr, Fe and Co too low in energy beside many of their compounds, so one that has been made can seem unstable, most of all where that element is among its competing phases.", "In our tests r²SCAN made most magnetic metals' net moments too large, a few by over half. A weak moment can be several times too large, and even a large one may not be real."], "caution": "Some of these results are doubtful; see the notes after them.", "values": {"magnetic_order": "ferromagnetic", "kind_of_order_is_decided_in_this_method": true, "net_moment_μB_per_formula_unit": 22.07, "magnetisation_T": 2.49, "site_moments_μB": {"Fe1": 2.57, "Fe2": 2.87, "Fe3": 2.89, "Fe4": 2.71, "Co": 1.94}, "spin_polarisation_at_fermi_level_percent": -23, "list_of_orders": [{"order": "parallel spins", "energy_meV_per_magnetic_atom": 0}, {"order": "spins opposed in all of the Co–Fe4 pairs at 2.43 Å, all of the Fe4–Fe4 pairs at 2.43 Å, none of the Fe1–Fe2 pairs at 2.44 Å and none of the Fe1–Fe3 pairs at 2.46 Å", "energy_meV_per_magnetic_atom": 158}, {"order": "spins opposed in none of the Co–Fe4 pairs at 2.43 Å, none of the Fe4–Fe4 pairs at 2.43 Å, all of the Fe1–Fe2 pairs at 2.44 Å and all of the Fe1–Fe3 pairs at 2.46 Å", "energy_meV_per_magnetic_atom": 169}, {"order": "Co opposed to Fe (spins opposed in all of the Co–Fe4 pairs at 2.43 Å, none of the Fe4–Fe4 pairs at 2.43 Å, none of the Fe1–Fe2 pairs at 2.44 Å and none of the Fe1–Fe3 pairs at 2.46 Å) (1.5 μB on Co)", "energy_meV_per_magnetic_atom": 372}]}, "structure": {"cell": {"a": 4.012, "c": 7.4}, "sites": [["Fe", "1a", 0, 0, 0], ["Fe", "2c", 0, 0, 0.3305], ["Fe", "2d", "1/3", "2/3", 0.1106], ["Fe", "2d", "1/3", "2/3", 0.4495], ["Co", "2d", "1/3", "2/3", 0.778]], "relaxed_in": "r²SCAN", "starting_structure": "a calculated one from the Open Quantum Materials Database"}, "ground_state": {"method": "r²SCAN", "program": "dft", "energy_above_hull_meV_per_atom": 11}, "notes_on_the_results": {"notes": ["By their coarse meshes of k-points, the list's energies can be several meV off.", "The polarisation is averaged over about 0.1 eV, and is negative since it favours the minority spin.", "This is the lowest state found from 44 collinear starts. The list's distances and energies, per Fe or Co atom, are from rougher runs with fewer k-points, on the structure relaxed from parallel spins. With the two compared states relaxed and with the full k-points, the best other state lies 150 meV per Fe or Co atom higher. The list leaves out further states, from +224 up."]}}